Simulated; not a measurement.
{"material": "amorphous SiO₂/largely crystalline HfO₂ with an oxide layer of 75% Li and 25% Ba", "family": "dipole layers between amorphous silica and largely crystalline hafnia", "design": {"dopant": "Li", "codopant": "Ba", "share": 25}, "added_cations_1e14_per_cm2": {"Ba": 1.81, "Li": 5.44}, "method": "Learned potentials made this structure. NEP89 quenched the two films, and PET-MAD relaxed them, and then, with every mass set to 25 u, melted the middle of the stack at 5000 K, held it at 3200 K for 4.5 ps, cooled it to 1400 K in 9 ps and then to 100 K, and relaxed it. r²SCAN at 500 eV (PAW, Γ point, dipole correction) then relaxed it for up to 12 steps, towards 0.12 eV/Å. Atoms tagged 0 stayed where the potentials put them, and those tagged 2 moved as one body. The undoped stacks' and crystalline oxides' values were calculated beforehand in the DFT code, with the same PAW files. A threshold shift is the vacuum step of a blank, which is the same stack with a layer of HfO₂, less this stack's.", "check_against_measurements": "This method missed its check: for six elements, differences between mean shifts were 0.32 V off, where 0.25 was allowed and predicting no change gives 0.44. That supports a large change's direction, and not its size. The other quantities are unchecked. No measured shift was compared for Ba. No measured shift was compared for Li.", "limits": "There is no silicon channel, gate metal or fixed charge, and the layer was put at the interface by hand. The potentials have no explicit long-range electrostatics. PET-MAD's energies favour large dipoles more than r²SCAN's do, so it probably exaggerates differences between layers. The slab's free faces can set its gap. The melt's height is fixed by an assumed volume for each oxide, which the added thickness mostly repeats.", "note": "This is one small glass. Its step scatters from glass to glass by 0.6 to 1.2 V, depending on the layer, so only the mean of many is a prediction. A state's shares are as the DFT code divides it among the atoms, and another division would give other shares.", "zero_of_the_shifts": "The blank only adds HfO₂ to HfO₂, which should shift nothing, yet its vacuum step lies 0.26 ± 0.05 V from that of the stack with no layer, for an unknown cause. So the zero of these shifts is unsure by about that much, and those from the blank were mostly more negative than the measured ones.", "threshold_shift_of_all_cells_V": {"mean": -1.077, "standard_error": 0.077, "cells": 126, "mean_from_the_stack_with_no_layer": -0.805}, "r2SCAN": {"vacuum_step_hafnia_less_silica_eV": -1.496, "slab_gap_eV": 3.994, "highest_filled_state_shares": {"O": 0.94, "Si": 0.04, "Hf": 0.0, "Li": 0.0, "Ba": 0.02}, "lowest_empty_state_shares": {"O": 0.5, "Si": 0.0, "Hf": 0.47, "Li": 0.02, "Ba": 0.01}, "threshold_shift_V": 0.406, "largest_force_left_eV_per_angstrom": 0.118, "dopants": {"Ba": {"effective_coordination_number": 5.16, "oxygen_bond_angstrom": 2.81, "share_of_its_oxygens_on_Si": 0.46, "share_of_its_oxygens_on_Hf": 0.62}, "Li": {"effective_coordination_number": 3.27, "oxygen_bond_angstrom": 1.928, "share_of_its_oxygens_on_Si": 0.29, "share_of_its_oxygens_on_Hf": 0.94}}, "Si_O_Si_bridges": 44, "oxygens_on_one_Si": 8, "O_O_bonds": 0}, "structure_from_the_learned_potentials": {"cell_angstrom": [10.5, 10.5, 28.0], "elements": "O O O Si O O Si Si O O O O O O Si O O Si Si O O O Si O O Si Si Si Si O O O Si Si O O O O O O O O O Si O Si O O O O O O Si Si Si O Si O Si O Si O O Si O Si Si O O O O O O O Hf Hf O O O Hf O O O Hf O Hf Hf O O O O Hf O Hf O O Hf O Hf O Hf O O Hf O Hf O O O O O O Hf O O O O Hf Hf Hf O O O O O Hf O Hf O O O Hf Hf Hf O O Hf O Hf O O O O O Li O O Li Li Ba Li O O Ba O Li Li", "tags": "0101010001001100011110011111000000101000011100110011001110000000111100112121111221111222211111112111122221221222211122112221111212112112212211211111111111111", "positions_angstrom": [[1.491, 1.993, 8.896], [2.082, 4.358, 10.295], [9.067, 2.102, 5.39], [6.573, 9.41, 14.003], [9.126, 8.83, 7.548], [4.228, 0.224, 11.765], [10.117, 4.784, 8.272], [3.852, 3.66, 6.559], [1.049, 8.034, 7.615], [5.677, 8.471, 9.856], [8.272, 7.332, 5.548], [5.706, 0.946, 8.117], [7.267, 2.224, 9.775], [0.215, 10.204, 8.88], [5.2, 6.271, 7.174], [8.322, 10.027, 5.353], [3.523, 3.583, 8.12], [0.863, 0.82, 9.808], [4.202, 1.893, 11.864], [10.147, 3.534, 12.272], [7.967, 7.836, 11.011], [2.605, 4.09, 5.647], [10.39, 8.672, 8.551], [1.9, 0.038, 10.77], [9.699, 6.108, 11.93], [7.186, 2.658, 11.318], [6.836, 8.974, 10.855], [9.354, 4.624, 11.345], [1.323, 4.971, 6.022], [8.034, 4.657, 5.744], [4.728, 7.453, 6.168], [4.507, 6.543, 8.621], [7.152, 0.854, 8.868], [3.943, 8.838, 6.464], [3.279, 8.266, 10.509], [4.949, 4.838, 6.47], [9.845, 4.645, 9.83], [9.481, 3.463, 7.568], [6.614, 1.457, 5.672], [8.233, 0.871, 7.65], [0.058, 4.29, 5.282], [7.425, 10.222, 9.991], [10.435, 1.044, 13.493], [4.259, 8.027, 9.238], [1.112, 4.947, 7.65], [1.286, 8.006, 6.002], [10.234, 1.4, 10.809], [3.661, 2.335, 10.423], [4.82, 10.1, 6.037], [6.773, 6.34, 7.435], [7.763, 4.209, 11.474], [10.283, 7.77, 9.888], [9.26, 3.594, 5.951], [5.319, 1.043, 6.527], [2.638, 3.157, 9.427], [5.46, 10.411, 14.659], [9.809, 1.899, 12.274], [9.29, 6.03, 7.633], [9.034, 8.709, 5.924], [0.013, 8.662, 5.274], [8.076, 6.075, 6.551], [2.578, 8.879, 5.614], [1.52, 6.485, 5.525], [8.101, 0.973, 6.027], [6.369, 9.279, 12.373], [3.046, 9.627, 11.413], [9.536, 7.659, 11.336], [10.166, 8.662, 12.395], [3.565, 8.89, 8.043], [4.25, 2.17, 6.131], [2.665, 8.979, 12.817], [8.173, 1.834, 12.336], [6.86, 5.383, 22.02], [3.419, 2.306, 13.216], [4.148, 5.62, 22.119], [6.65, 7.586, 16.681], [3.279, 5.202, 16.498], [2.6, 3.839, 18.922], [2.486, 8.47, 16.913], [4.265, 1.718, 22.159], [8.172, 0.269, 22.161], [1.578, 3.886, 14.669], [6.901, 3.781, 18.742], [9.518, 9.33, 18.501], [0.208, 5.609, 16.837], [6.93, 7.311, 21.333], [1.366, 3.576, 20.55], [5.226, 7.333, 22.552], [10.446, 3.501, 22.139], [2.571, 6.849, 19.093], [2.241, 0.099, 14.804], [0.944, 9.173, 13.9], [6.378, 0.79, 18.456], [5.445, 0.72, 16.626], [8.356, 1.264, 19.847], [0.014, 9.762, 15.697], [9.522, 9.091, 21.954], [5.074, 6.922, 17.912], [3.716, 5.41, 18.408], [1.232, 7.367, 14.493], [1.738, 0.025, 16.744], [7.988, 8.069, 22.726], [8.275, 6.193, 20.188], [9.138, 5.12, 21.713], [5.655, 1.967, 20.726], [0.396, 3.617, 16.316], [2.679, 2.127, 21.077], [4.858, 5.407, 20.304], [9.453, 2.822, 15.266], [2.294, 5.033, 21.556], [2.943, 0.01, 22.318], [8.447, 9.024, 20.244], [6.35, 3.889, 20.571], [6.515, 7.928, 14.718], [3.304, 9.502, 20.006], [7.797, 5.894, 16.845], [10.221, 6.78, 22.199], [4.138, 8.947, 21.789], [9.218, 5.651, 18.273], [7.964, 2.124, 18.048], [4.595, 3.668, 22.634], [5.456, 0.028, 22.279], [7.983, 3.307, 21.618], [9.467, 3.619, 17.955], [9.263, 0.668, 17.381], [9.111, 0.789, 15.349], [5.459, 9.21, 17.053], [9.349, 1.812, 21.496], [3.582, 0.322, 17.616], [0.17, 0.363, 22.106], [1.502, 2.042, 16.815], [3.546, 3.74, 15.041], [6.792, 0.127, 20.653], [3.913, 8.706, 18.227], [0.919, 10.136, 18.65], [2.841, 7.361, 22.015], [1.652, 0.231, 20.586], [10.247, 7.46, 18.669], [1.258, 6.838, 20.807], [5.763, 8.782, 20.386], [0.377, 1.864, 20.078], [0.047, 5.152, 20.084], [0.8, 8.807, 20.922], [8.155, 8.62, 17.292], [3.133, 2.315, 17.82], [4.553, 2.536, 16.282], [7.242, 1.724, 16.118], [1.699, 1.784, 13.975], [3.794, 10.424, 13.844], [7.042, 4.083, 14.722], [10.343, 6.764, 15.454], [4.655, 4.852, 13.996], [5.736, 2.488, 11.992], [2.27, 5.652, 12.329], [8.012, 10.062, 14.308], [2.671, 6.956, 15.646], [1.266, 7.152, 17.687]]}, "structure_after_r2SCAN": {"cell_angstrom": [10.5, 10.5, 28.0], "elements": "O O O Si O O Si Si O O O O O O Si O O Si Si O O O Si O O Si Si Si Si O O O Si Si O O O O O O O O O Si O Si O O O O O O Si Si Si O Si O Si O Si O O Si O Si Si O O O O O O O Hf Hf O O O Hf O O O Hf O Hf Hf O O O O Hf O Hf O O Hf O Hf O Hf O O Hf O Hf O O O O O O Hf O O O O Hf Hf Hf O O O O O Hf O Hf O O O Hf Hf Hf O O Hf O Hf O O O O O Li O O Li Li Ba Li O O Ba O Li Li", "tags": "0101010001001100011110011111000000101000011100110011001110000000111100112121111221111222211111112111122221221222211122112221111212112112212211211111111111111", "positions_angstrom": [[1.491, 1.993, 8.896], [2.063, 4.348, 10.283], [9.067, 2.102, 5.39], [6.48, 9.379, 13.876], [9.126, 8.83, 7.548], [4.21, 0.212, 11.702], [10.117, 4.784, 8.272], [3.852, 3.66, 6.559], [1.049, 8.034, 7.615], [5.692, 8.508, 9.735], [8.272, 7.332, 5.548], [5.706, 0.946, 8.117], [7.237, 2.239, 9.747], [0.224, 10.203, 8.851], [5.2, 6.271, 7.174], [8.322, 10.027, 5.353], [3.523, 3.583, 8.12], [0.845, 0.822, 9.789], [4.179, 1.877, 11.811], [10.093, 3.51, 12.228], [7.928, 7.788, 10.914], [2.605, 4.09, 5.647], [10.39, 8.672, 8.551], [1.86, 0.033, 10.773], [9.647, 6.108, 11.92], [7.144, 2.671, 11.286], [6.832, 8.957, 10.771], [9.321, 4.623, 11.331], [1.323, 4.971, 6.022], [8.034, 4.657, 5.744], [4.728, 7.453, 6.168], [4.507, 6.543, 8.621], [7.152, 0.854, 8.868], [3.943, 8.838, 6.464], [3.294, 8.254, 10.49], [4.949, 4.838, 6.47], [9.826, 4.657, 9.824], [9.481, 3.463, 7.568], [6.614, 1.457, 5.672], [8.233, 0.871, 7.65], [0.058, 4.29, 5.282], [7.459, 10.226, 9.976], [10.368, 1.004, 13.4], [4.261, 8.029, 9.215], [1.112, 4.947, 7.65], [1.286, 8.006, 6.002], [10.181, 1.398, 10.743], [3.662, 2.32, 10.37], [4.82, 10.1, 6.037], [6.773, 6.34, 7.435], [7.72, 4.22, 11.446], [10.286, 7.746, 9.869], [9.26, 3.594, 5.951], [5.319, 1.043, 6.527], [2.624, 3.157, 9.414], [5.378, 10.398, 14.511], [9.75, 1.889, 12.206], [9.29, 6.03, 7.633], [9.034, 8.709, 5.924], [0.013, 8.662, 5.274], [8.076, 6.075, 6.551], [2.578, 8.879, 5.614], [1.52, 6.485, 5.525], [8.101, 0.973, 6.027], [6.292, 9.236, 12.256], [3.028, 9.621, 11.376], [9.487, 7.638, 11.286], [10.072, 8.691, 12.314], [3.565, 8.89, 8.043], [4.25, 2.17, 6.131], [2.636, 8.944, 12.761], [8.119, 1.818, 12.284], [6.722, 5.377, 21.813], [3.368, 2.269, 13.144], [4.01, 5.614, 21.913], [6.521, 7.566, 16.51], [3.15, 5.214, 16.31], [2.458, 3.838, 18.709], [2.387, 8.473, 16.714], [4.127, 1.712, 21.952], [8.034, 0.263, 21.955], [1.472, 3.872, 14.489], [6.75, 3.76, 18.535], [9.402, 9.306, 18.308], [0.079, 5.611, 16.632], [6.792, 7.305, 21.126], [1.228, 3.57, 20.344], [5.088, 7.327, 22.346], [10.308, 3.495, 21.932], [2.433, 6.848, 18.887], [2.148, 0.118, 14.661], [0.87, 9.161, 13.801], [6.263, 0.781, 18.276], [5.337, 0.719, 16.464], [8.229, 1.256, 19.648], [-0.083, 9.722, 15.572], [9.384, 9.085, 21.748], [4.949, 6.902, 17.719], [3.578, 5.413, 18.222], [1.144, 7.333, 14.328], [1.636, 0.038, 16.59], [7.85, 8.063, 22.519], [8.137, 6.188, 19.982], [9.0, 5.114, 21.506], [5.517, 1.961, 20.519], [0.286, 3.62, 16.127], [2.541, 2.121, 20.871], [4.72, 5.402, 20.098], [9.338, 2.819, 15.097], [2.156, 5.027, 21.35], [2.805, 0.004, 22.112], [8.309, 9.018, 20.038], [6.212, 3.883, 20.364], [6.375, 7.889, 14.555], [3.168, 9.496, 19.804], [7.66, 5.867, 16.646], [10.083, 6.774, 21.992], [4.0, 8.941, 21.582], [9.098, 5.645, 18.075], [7.857, 2.12, 17.866], [4.457, 3.662, 22.427], [5.318, 0.022, 22.072], [7.845, 3.302, 21.411], [9.342, 3.622, 17.771], [9.148, 0.656, 17.209], [9.004, 0.773, 15.193], [5.361, 9.203, 16.885], [9.211, 1.806, 21.289], [3.476, 0.323, 17.448], [0.032, 0.357, 21.9], [1.386, 2.053, 16.645], [3.427, 3.735, 14.875], [6.654, 0.122, 20.447], [3.803, 8.698, 18.04], [0.797, 10.129, 18.464], [2.703, 7.355, 21.808], [1.514, 0.225, 20.379], [10.144, 7.443, 18.491], [1.12, 6.832, 20.601], [5.625, 8.776, 20.179], [0.235, 1.862, 19.871], [-0.094, 5.142, 19.873], [0.662, 8.801, 20.715], [8.042, 8.585, 17.109], [3.036, 2.318, 17.636], [4.453, 2.55, 16.122], [7.139, 1.708, 15.942], [1.616, 1.786, 13.832], [3.708, 10.42, 13.756], [6.916, 4.079, 14.602], [10.204, 6.72, 15.222], [4.518, 4.866, 13.823], [5.698, 2.5, 11.965], [2.359, 5.825, 12.214], [7.927, 10.003, 14.185], [2.586, 6.954, 15.485], [1.139, 7.156, 17.46]]}, "run_times": ["melt and quench of 2 cells with the learned potential PET-MAD, 64 runs (157 atoms): 1,957 to 4,808 s each on 4 vCPUs (AMD EPYC, Intel Xeon).", "r²SCAN relaxation, 126 runs (157 atoms): 85 to 944 s each on 16 vCPUs (AMD EPYC, Intel Xeon).", "HSE06 single point, 4 runs (157 atoms): 383 to 562 s each on 16 vCPUs (AMD EPYC)."]}